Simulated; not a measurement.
{"formula": "Y6In2Ga", "space_group": "P-62m", "property": "a calculation that gave no result", "of": {"calculation": "magnetocrystalline anisotropy", "settings": {"functional": "r2SCAN", "self-consistent": false}}, "method": {"name": "magnetocrystalline anisotropy, for the crystal as relaxed in r²SCAN", "program": "dft"}, "notes": ["The remaining notes are on the crystal's structure and ground state.", "r²SCAN can give a metal moments that are too large, or that the real one lacks, and can choose the wrong order."], "structure": {"cell": {"a": 8.49, "c": 4.136}, "sites": [["Y", "3f", 0.2482, 0, 0], ["Y", "3g", 0.5985, 0, 0.5], ["In", "2c", "1/3", "2/3", 0], ["Ga", "1b", 0, 0, 0.5]], "relaxed_in": "r²SCAN", "starting_structure": "a calculated one from the Alexandria database"}, "ground_state": {"method": "r²SCAN", "program": "dft", "energy_above_hull_meV_per_atom": 0, "magnetic_order": "ferromagnetic"}, "notes_on_the_results": {"notes": ["The anisotropy is not settled, since the spins' response to spin–orbit coupling could not be solved."]}, "run_times": {"this_calculation": ["r²SCAN single point with force-theorem magnetic anisotropy, stopped by an error (9 atoms, 225 k-points, spin-polarised): 52 s on 16 vCPUs (AMD EPYC)."]}}